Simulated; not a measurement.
{"material": "amorphous SiO₂/largely crystalline HfO₂ with an oxide layer of Tl", "family": "dipole layers between amorphous silica and largely crystalline hafnia", "design": {"dopant": "Tl", "codopant": null, "share": 50}, "added_cations_1e14_per_cm2": {"Tl": 7.26}, "method": "Learned potentials made this structure. NEP89 quenched the two films, and PET-MAD relaxed them, and then, with every mass set to 25 u, melted the middle of the stack at 5000 K, held it at 3200 K for 4.5 ps, cooled it to 1400 K in 9 ps and then to 100 K, and relaxed it. r²SCAN at 500 eV (PAW, Γ point, dipole correction) then relaxed it for up to 12 steps, towards 0.12 eV/Å. Atoms tagged 0 stayed where the potentials put them, and those tagged 2 moved as one body. The undoped stacks' and crystalline oxides' values were calculated beforehand in the DFT code, with the same PAW files. A threshold shift is the vacuum step of a blank, which is the same stack with a layer of HfO₂, less this stack's.", "check_against_measurements": "This method missed its check: for six elements, differences between mean shifts were 0.32 V off, where 0.25 was allowed and predicting no change gives 0.44. That supports a large change's direction, and not its size. The other quantities are unchecked. No measured shift was compared for Tl.", "limits": "There is no silicon channel, gate metal or fixed charge, and the layer was put at the interface by hand. The potentials have no explicit long-range electrostatics. PET-MAD's energies favour large dipoles more than r²SCAN's do, so it probably exaggerates differences between layers. The slab's free faces can set its gap. The melt's height is fixed by an assumed volume for each oxide, which the added thickness mostly repeats.", "note": "This is one small glass. Its step scatters from glass to glass by 0.6 to 1.2 V, depending on the layer, so only the mean of many is a prediction. A state's shares are as the DFT code divides it among the atoms, and another division would give other shares.", "zero_of_the_shifts": "The blank only adds HfO₂ to HfO₂, which should shift nothing, yet its vacuum step lies 0.26 ± 0.05 V from that of the stack with no layer, for an unknown cause. So the zero of these shifts is unsure by about that much, and those from the blank were mostly more negative than the measured ones.", "threshold_shift_of_all_cells_V": {"mean": -1.111, "standard_error": 0.082, "cells": 122, "mean_from_the_stack_with_no_layer": -0.859}, "r2SCAN": {"vacuum_step_hafnia_less_silica_eV": -0.563, "slab_gap_eV": 3.157, "highest_filled_state_shares": {"O": 0.63, "Si": 0.0, "Hf": 0.03, "Tl": 0.34}, "lowest_empty_state_shares": {"O": 0.31, "Si": 0.01, "Hf": 0.09, "Tl": 0.59}, "threshold_shift_V": -1.059, "largest_force_left_eV_per_angstrom": 0.186, "dopants": {"Tl": {"effective_coordination_number": 2.47, "oxygen_bond_angstrom": 2.492, "share_of_its_oxygens_on_Si": 0.18, "share_of_its_oxygens_on_Hf": 0.82}}, "Si_O_Si_bridges": 47, "oxygens_on_one_Si": 2, "O_O_bonds": 0}, "structure_from_the_learned_potentials": {"cell_angstrom": [10.5, 10.5, 29.0], "elements": "O Si O Si O O O Si Si Si Si O O O O O O O Si O O O O O O O O Si Si O O O Si Si Si Si O O O O O Si O Si Si O O Si O O O Si Si Si O O Si O O O O O O O O O O Si Si O O Si O O O O Hf O Hf O Hf O O O O O O O Hf O O O O Hf O Hf Hf Hf Hf Hf O O O O O O O O Hf Hf O O O O O O O O Hf Hf O O Hf O Hf O O Hf O Hf O Hf O O Hf O Hf O Hf Hf O Hf O O Tl O Tl Tl O Tl Tl O Tl Tl Tl O", "tags": "111000110111011110001100110111010010110011110001111000000001000001000001122112111111121221121221221122221211112111222112122222222112112122121122111111111111", "positions_angstrom": [[8.538, 5.323, 12.101], [3.563, 2.053, 12.016], [6.571, 2.418, 10.008], [8.991, 2.382, 6.362], [5.299, 9.043, 7.261], [9.316, 6.219, 5.276], [2.57, 0.931, 12.675], [8.822, 0.746, 11.664], [4.609, 7.704, 7.844], [2.198, 4.573, 11.485], [6.48, 2.599, 11.632], [2.084, 7.603, 10.131], [9.418, 9.768, 7.624], [1.737, 0.111, 10.321], [7.134, 5.463, 9.861], [3.072, 5.968, 11.671], [4.099, 5.509, 9.442], [3.86, 3.095, 8.149], [1.38, 1.75, 6.721], [6.755, 5.609, 5.268], [2.977, 3.507, 12.429], [4.513, 7.838, 9.501], [10.026, 8.776, 5.275], [5.055, 3.831, 6.01], [6.268, 4.156, 11.997], [8.702, 0.952, 10.015], [8.08, 2.36, 7.716], [3.486, 6.783, 10.278], [9.948, 5.57, 11.369], [0.01, 7.015, 11.805], [10.437, 7.407, 7.474], [7.842, 1.966, 12.264], [5.292, 5.45, 5.942], [2.692, 6.386, 6.293], [2.711, 0.976, 9.389], [8.342, 5.941, 8.902], [6.285, 6.848, 12.032], [9.709, 5.556, 9.747], [0.071, 2.704, 6.634], [8.96, 0.892, 5.658], [2.076, 4.171, 9.894], [1.308, 0.241, 11.881], [0.631, 4.59, 11.91], [0.806, 8.144, 10.989], [9.948, 10.167, 6.125], [8.339, 5.241, 7.461], [8.464, 3.611, 5.443], [7.548, 1.529, 9.028], [8.334, 9.846, 12.211], [1.169, 9.16, 12.22], [5.152, 1.877, 12.326], [4.161, 2.634, 6.627], [5.199, 0.071, 7.776], [8.218, 5.172, 5.842], [0.951, 0.298, 6.123], [2.693, 2.35, 5.956], [10.4, 7.28, 5.843], [2.547, 5.174, 7.386], [3.906, 0.121, 8.754], [10.31, 8.736, 9.864], [8.208, 7.57, 8.743], [5.4, 6.366, 7.309], [3.919, 6.022, 5.259], [6.625, 0.3, 8.484], [1.715, 1.569, 8.284], [3.44, 1.979, 10.418], [4.995, 1.237, 6.65], [9.597, 8.398, 8.473], [3.162, 4.442, 8.714], [3.12, 7.67, 7.187], [1.366, 6.71, 5.441], [6.994, 5.547, 11.5], [8.119, 4.624, 17.946], [1.948, 9.719, 23.737], [1.949, 6.222, 23.741], [8.25, 6.227, 19.946], [4.198, 4.381, 19.508], [1.947, 2.719, 23.737], [6.814, 9.685, 18.055], [0.22, 1.133, 18.036], [4.304, 1.092, 19.617], [3.07, 6.091, 19.548], [3.014, 2.736, 20.043], [5.548, 6.172, 20.086], [5.498, 7.84, 18.044], [4.353, 4.472, 21.728], [7.999, 7.879, 17.982], [9.603, 4.477, 21.726], [3.099, 7.97, 23.313], [5.22, 9.718, 19.98], [0.242, 9.741, 19.986], [9.607, 7.969, 21.728], [2.699, 8.451, 18.629], [3.096, 0.97, 23.31], [6.874, 0.972, 21.924], [1.503, 6.294, 18.286], [0.513, 9.72, 22.208], [5.764, 6.221, 22.212], [4.273, 7.844, 19.613], [9.367, 8.002, 19.586], [9.6, 0.976, 21.725], [1.628, 4.472, 21.923], [9.64, 9.724, 23.676], [9.638, 2.724, 23.677], [0.259, 6.276, 20.068], [9.641, 6.221, 23.683], [6.806, 9.84, 16.114], [2.101, 6.442, 16.406], [1.324, 9.799, 18.02], [9.443, 4.508, 19.58], [6.878, 4.473, 21.922], [8.302, 2.767, 19.694], [0.268, 2.725, 20.12], [0.469, 4.47, 18.201], [4.35, 0.971, 21.727], [7.2, 6.221, 23.74], [4.39, 9.722, 23.685], [0.198, 7.917, 18.019], [6.905, 2.76, 18.144], [8.345, 0.972, 23.309], [2.721, 0.8, 18.412], [4.39, 6.219, 23.681], [8.35, 7.97, 23.312], [1.633, 7.971, 21.921], [3.096, 4.469, 23.311], [7.197, 2.723, 23.738], [6.88, 7.97, 21.923], [5.76, 2.722, 22.211], [7.199, 9.72, 23.738], [9.338, 0.952, 19.57], [5.534, 1.038, 18.045], [5.761, 9.72, 22.212], [8.045, 0.942, 17.973], [8.18, 9.705, 19.744], [0.51, 2.722, 22.208], [5.607, 4.548, 18.032], [8.348, 4.472, 23.311], [1.624, 0.971, 21.921], [1.598, 2.65, 18.6], [0.512, 6.222, 22.212], [5.569, 2.74, 19.99], [6.884, 6.211, 18.488], [4.355, 7.977, 21.73], [4.387, 2.721, 23.68], [7.209, 4.692, 15.123], [6.933, 2.668, 16.13], [0.196, 7.746, 15.309], [6.09, 9.188, 11.309], [2.987, 3.944, 17.851], [5.1, 1.066, 15.51], [3.599, 8.354, 15.645], [10.41, 1.036, 12.063], [8.754, 0.97, 15.54], [3.585, 4.69, 15.654], [7.567, 8.268, 14.204], [1.54, 9.546, 16.122]]}, "structure_after_r2SCAN": {"cell_angstrom": [10.5, 10.5, 29.0], "elements": "O Si O Si O O O Si Si Si Si O O O O O O O Si O O O O O O O O Si Si O O O Si Si Si Si O O O O O Si O Si Si O O Si O O O Si Si Si O O Si O O O O O O O O O O Si Si O O Si O O O O Hf O Hf O Hf O O O O O O O Hf O O O O Hf O Hf Hf Hf Hf Hf O O O O O O O O Hf Hf O O O O O O O O Hf Hf O O Hf O Hf O O Hf O Hf O Hf O O Hf O Hf O Hf Hf O Hf O O Tl O Tl Tl O Tl Tl O Tl Tl Tl O", "tags": "111000110111011110001100110111010010110011110001111000000001000001000001122112111111121221121221221122221211112111222112122222222112112122121122111111111111", "positions_angstrom": [[8.576, 5.249, 12.04], [3.566, 2.045, 12.007], [6.57, 2.405, 9.99], [8.991, 2.382, 6.362], [5.299, 9.043, 7.261], [9.316, 6.219, 5.276], [2.554, 0.934, 12.651], [8.809, 0.721, 11.606], [4.609, 7.704, 7.844], [2.232, 4.575, 11.492], [6.478, 2.577, 11.611], [2.111, 7.598, 10.109], [9.418, 9.768, 7.624], [1.743, 0.092, 10.305], [7.14, 5.458, 9.856], [3.103, 5.972, 11.659], [4.115, 5.506, 9.425], [3.86, 3.095, 8.149], [1.38, 1.75, 6.721], [6.755, 5.609, 5.268], [3.007, 3.507, 12.432], [4.547, 7.839, 9.504], [10.026, 8.776, 5.275], [5.055, 3.831, 6.01], [6.268, 4.129, 11.962], [8.722, 0.953, 9.975], [8.08, 2.36, 7.716], [3.517, 6.782, 10.265], [9.978, 5.534, 11.318], [0.03, 6.988, 11.748], [10.437, 7.407, 7.474], [7.844, 1.932, 12.226], [5.292, 5.45, 5.942], [2.692, 6.386, 6.293], [2.712, 0.973, 9.384], [8.342, 5.941, 8.902], [6.337, 6.798, 12.074], [9.731, 5.54, 9.703], [0.071, 2.704, 6.634], [8.96, 0.892, 5.658], [2.087, 4.182, 9.9], [1.309, 0.227, 11.858], [0.658, 4.575, 11.903], [0.829, 8.131, 10.954], [9.948, 10.167, 6.125], [8.339, 5.241, 7.461], [8.464, 3.611, 5.443], [7.547, 1.523, 9.016], [8.304, 9.819, 12.141], [1.168, 9.144, 12.195], [5.152, 1.856, 12.293], [4.161, 2.634, 6.627], [5.199, 0.071, 7.776], [8.218, 5.172, 5.842], [0.951, 0.298, 6.123], [2.693, 2.35, 5.956], [10.4, 7.28, 5.843], [2.547, 5.174, 7.386], [3.906, 0.121, 8.754], [10.326, 8.739, 9.849], [8.208, 7.57, 8.743], [5.4, 6.366, 7.309], [3.919, 6.022, 5.259], [6.625, 0.3, 8.484], [1.715, 1.569, 8.284], [3.418, 1.989, 10.411], [4.995, 1.237, 6.65], [9.597, 8.398, 8.473], [3.162, 4.442, 8.714], [3.12, 7.67, 7.187], [1.366, 6.71, 5.441], [7.014, 5.507, 11.498], [9.874, 4.397, 17.605], [3.684, 9.484, 23.379], [3.685, 5.986, 23.383], [9.98, 5.987, 19.606], [5.93, 4.141, 19.144], [3.682, 2.484, 23.379], [8.51, 9.44, 17.808], [1.933, 0.896, 17.668], [6.015, 0.866, 19.263], [4.806, 5.852, 19.163], [4.734, 2.501, 19.685], [7.275, 5.934, 19.736], [7.217, 7.576, 17.706], [6.089, 4.236, 21.369], [9.718, 7.659, 17.655], [11.339, 4.242, 21.368], [4.835, 7.735, 22.954], [6.962, 9.483, 19.598], [1.978, 9.51, 19.622], [11.342, 7.734, 21.37], [4.421, 8.222, 18.266], [4.831, 0.734, 22.952], [8.61, 0.737, 21.566], [3.232, 6.067, 17.914], [2.249, 9.484, 21.85], [7.5, 5.986, 21.854], [5.983, 7.596, 19.254], [11.091, 7.76, 19.248], [11.336, 0.741, 21.367], [3.364, 4.236, 21.565], [11.375, 9.488, 23.318], [11.373, 2.488, 23.319], [1.996, 6.035, 19.709], [11.377, 5.986, 23.325], [8.474, 9.613, 15.855], [3.802, 6.222, 16.04], [3.038, 9.565, 17.659], [11.194, 4.273, 19.227], [8.614, 4.237, 21.563], [10.044, 2.537, 19.347], [2.011, 2.487, 19.754], [2.205, 4.237, 17.832], [6.085, 0.736, 21.369], [8.936, 5.986, 23.382], [6.126, 9.487, 23.327], [1.909, 7.674, 17.674], [8.632, 2.507, 17.828], [10.081, 0.736, 22.951], [4.442, 0.553, 18.052], [6.126, 5.983, 23.322], [10.085, 7.735, 22.953], [3.369, 7.735, 21.563], [4.832, 4.234, 22.953], [8.933, 2.488, 23.38], [8.616, 7.734, 21.565], [7.496, 2.487, 21.853], [8.935, 9.484, 23.38], [11.082, 0.715, 19.233], [7.243, 0.843, 17.706], [7.497, 9.485, 21.854], [9.75, 0.673, 17.687], [9.906, 9.456, 19.449], [2.246, 2.486, 21.85], [7.357, 4.312, 17.68], [10.083, 4.236, 22.953], [3.36, 0.735, 21.562], [3.337, 2.413, 18.227], [2.248, 5.987, 21.853], [7.293, 2.508, 19.648], [8.611, 5.98, 18.158], [6.091, 7.741, 21.372], [6.123, 2.485, 23.322], [9.524, 4.416, 15.0], [8.742, 2.404, 15.828], [1.647, 7.507, 15.093], [5.945, 9.115, 11.813], [4.741, 3.692, 17.489], [6.843, 0.867, 15.18], [5.182, 8.1, 15.262], [10.394, 1.0, 12.023], [10.478, 0.63, 15.307], [5.475, 4.539, 15.335], [8.689, 8.032, 14.026], [3.165, 9.28, 15.758]]}, "run_times": ["melt and quench of 2 cells with the learned potential PET-MAD, 64 runs (156 atoms): 1,839 to 5,260 s each on 4 vCPUs (AMD EPYC, Intel Xeon).", "r²SCAN relaxation, 122 runs (156 atoms): 89 to 1,435 s each on 16 vCPUs (AMD EPYC, Intel Xeon).", "HSE06 single point, 4 runs (156 atoms): 441 to 870 s each on 16 vCPUs (AMD EPYC, Intel Xeon)."]}